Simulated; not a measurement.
{"material": "amorphous Sn₁₃Se₈₇", "family": "infrared chalcogenide glasses", "design": {"base": "Se", "second": "Sn", "second_percent": 13, "third": null, "third_percent": 0, "fourth": null, "fourth_percent": 0}, "nominal_atomic_percent": {"Se": 87.0, "Sn": 13.0}, "method": "One cell of this glass, which learned potentials quenched from the melt and DFT then relaxed. One cell's values scatter about the glass's. The melts were cooled under a load, which was chosen to bring six trial glasses near their measured densities. So fast a quench leaves more disorder than a real glass has, and the composition may really crystallise or unmix. VASP then calculated the cells in r²SCAN+rVV10 at one k-point, without spin. A learned potential proposes how the ions follow a strain or a field, and directions in which it slides are pinned. That can leave one cell's modulus a fifth too high. The moduli are Voigt's averages, an upper bound. Neighbours are counted within 0.4 Å of the sum of their covalent radii but not across four-membered rings, and their means are over the atoms. The mean bond length averages each kind of bond's median. The formation energy is from the elements' crystals and molecules, with no correction. The electrons' responses are plain r²SCAN's. The spectrum is of independent electrons on a finer mesh, with the empty bands raised by HSE06's shift. Tauc's line is fitted where α is 100,000 to 400,000 per cm. The index is at 1550 nm, from that spectrum alone. The index leaves out the defects' absorption, below the Tauc gap or under 0.25 eV in r²SCAN. A nearly gapless cell's index can be a fifth from the others'.", "check_against_measurements": {"summary": "Against measurements on chalcogenide films and glasses, this method's mean error, and its root-mean-square error in a change, were: density 3% low and 4% (32 cases, and 1 with no value); Young's modulus 14% low and 20% (32 cases); index 7% high and 11% (18 cases); dielectric constant κ 4% high and 24% (8 cases, and 2 with no value); Tauc gap 22% low and 29% (27 cases). Over amorphous materials of all sorts, they were 1% high and 2% for 50 bond lengths, and 1% high and 13% for 53 coordination numbers. Between like materials the Tauc gap did no better than predicting no change. There were too few cases to judge dielectric constant κ. No formation energy or thermal conductivity was compared.", "properties": {"density": {"bar": "met", "least_change_taken_as_resolved": "10%"}, "Young's modulus": {"bar": "missed, with an error in a change of 20%, against a bar of 13% and 44% for predicting no change", "least_change_taken_as_resolved": "22%"}, "refractive index": {"bar": "missed, with an error in a change of 11%, against a bar of 3.5% and 22% for predicting no change", "least_change_taken_as_resolved": "13%"}, "mean bond length": {"bar": "missed, with an error in a change of 2.7% among films, against a bar of 2% and 22% for predicting no change", "least_change_taken_as_resolved": "4%"}, "mean coordination number": {"bar": "missed, with an error in a change of 13% (15% among films), against a bar of 10% and 69% for predicting no change", "least_change_taken_as_resolved": "17%"}}, "failed": {"Tauc gap, between like materials": "an error in a change of 29%, against a bar of 9% and 24% for predicting no change"}}, "atoms_in_the_cell": {"Se": 87, "Sn": 13}, "density_g_per_cm3": 4.495, "youngs_modulus_gpa": 13.309, "mean_coordination": 2.32, "mean_bond_length_angstrom": 2.469, "formation_energy_ev_per_atom": -0.048, "refractive_index": 2.759, "tauc_gap_ev": 1.285, "bulk_modulus_gpa": 11.821, "shear_modulus_gpa": 5.071, "hse06_gap_between_levels_at_gamma_ev": 0.324, "failures": ["It gave no response to a field. Its gap in r²SCAN is under 0.25 eV, which is too narrow for a finite field."], "structure_from_the_learned_potential": {"cubic_cell_side_angstrom": 14.613, "positions_angstrom": {"Se": [[13.385, 5.814, 0.861], [2.505, 1.176, 10.177], [6.416, 9.195, 2.51], [8.32, 6.201, 7.404], [2.664, 0.871, 5.116], [3.805, 0.82, 14.459], [8.617, 8.617, 9.689], [10.543, 13.268, 0.138], [7.913, 14.126, 7.253], [13.248, 1.29, 0.34], [1.368, 3.588, 0.899], [10.962, 8.223, 5.294], [1.41, 5.469, 8.461], [3.506, 7.953, 5.999], [2.637, 5.548, 0.108], [2.779, 0.583, 2.859], [13.925, 1.735, 3.882], [12.457, 7.348, 13.956], [12.071, 4.943, 7.015], [12.655, 9.697, 5.984], [5.354, 3.514, 8.496], [6.762, 1.591, 4.704], [3.998, 11.476, 12.762], [9.659, 5.049, 12.282], [11.972, 2.94, 3.286], [8.106, 0.961, 14.013], [7.939, 8.719, 13.309], [0.639, 5.071, 4.262], [2.084, 8.015, 2.972], [14.129, 12.787, 3.64], [8.138, 6.972, 4.001], [10.349, 9.374, 1.234], [3.366, 7.105, 11.373], [9.162, 3.552, 10.539], [9.867, 0.419, 6.339], [5.802, 13.889, 4.615], [4.865, 13.86, 2.596], [8.573, 10.615, 4.988], [10.87, 1.92, 7.772], [6.494, 6.655, 10.56], [3.618, 3.052, 5.528], [3.212, 11.29, 8.985], [5.699, 3.881, 12.915], [12.445, 11.854, 14.472], [0.136, 1.806, 7.106], [4.174, 7.728, 13.536], [4.656, 6.002, 5.295], [11.861, 7.18, 3.391], [4.75, 0.355, 10.315], [14.408, 0.658, 13.022], [8.922, 6.067, 2.026], [3.086, 10.033, 2.162], [6.988, 5.237, 1.025], [3.229, 13.075, 7.45], [8.417, 5.029, 5.393], [5.399, 11.183, 9.798], [14.296, 2.345, 9.354], [2.657, 3.23, 11.278], [2.954, 11.949, 5.415], [8.437, 1.112, 1.684], [4.276, 7.974, 8.249], [11.48, 12.86, 7.755], [13.66, 3.956, 11.992], [9.686, 8.411, 11.84], [10.233, 9.664, 8.379], [6.567, 11.042, 1.035], [1.282, 11.261, 1.36], [14.562, 8.373, 6.353], [1.695, 11.77, 12.33], [14.356, 13.228, 9.518], [8.735, 12.406, 10.906], [12.967, 14.428, 4.847], [9.126, 0.103, 10.805], [7.099, 13.455, 13.666], [3.493, 6.326, 2.118], [0.645, 11.472, 5.227], [9.253, 12.529, 3.849], [12.405, 7.446, 9.969], [9.928, 3.761, 14.236], [1.229, 7.981, 11.209], [12.765, 11.509, 9.268], [11.31, 0.356, 11.61], [6.505, 2.274, 2.571], [6.62, 10.626, 7.856], [6.273, 10.218, 4.634], [12.336, 10.512, 1.771], [0.805, 10.281, 13.876]], "Sn": [[8.903, 11.955, 8.368], [13.796, 6.501, 11.905], [6.494, 6.409, 13.296], [4.77, 13.941, 12.669], [9.068, 11.583, 1.451], [1.38, 3.929, 6.419], [6.649, 4.102, 10.61], [12.518, 3.679, 14.285], [13.762, 6.587, 7.987], [1.873, 2.16, 13.465], [12.463, 0.433, 9.302], [12.73, 5.07, 4.571], [5.752, 5.946, 7.692]]}}, "structure_relaxed_by_dft": {"cubic_cell_side_angstrom": 14.594, "positions_angstrom": {"Se": [[13.421, 6.15, 0.739], [3.321, 0.59, 10.332], [6.342, 9.282, 2.285], [8.245, 5.992, 7.188], [2.725, 0.843, 5.226], [3.791, 0.885, 14.572], [8.708, 8.234, 9.628], [10.865, 13.419, 1.194], [7.716, 13.844, 7.287], [13.215, 1.386, 0.299], [1.332, 3.551, 0.731], [10.925, 8.015, 5.474], [1.565, 5.436, 8.368], [3.542, 7.972, 5.874], [2.525, 5.562, 14.501], [2.497, 0.317, 3.022], [13.896, 1.823, 3.999], [12.326, 7.408, 13.677], [12.426, 4.612, 6.784], [12.578, 9.548, 6.172], [5.137, 3.537, 8.463], [6.617, 1.442, 4.729], [4.351, 11.699, 12.83], [9.798, 5.054, 11.897], [12.05, 2.99, 3.028], [8.459, 1.323, 14.149], [7.431, 8.879, 13.109], [0.774, 5.013, 4.101], [2.109, 7.846, 2.957], [13.712, 12.772, 3.826], [7.749, 6.738, 3.717], [10.343, 9.351, 1.093], [3.263, 7.374, 11.205], [8.938, 3.394, 10.479], [9.697, 0.102, 6.32], [5.803, 13.705, 4.487], [4.663, 13.773, 2.547], [8.301, 9.955, 5.148], [10.61, 1.802, 7.593], [6.441, 6.551, 10.481], [3.629, 3.092, 5.385], [3.094, 11.71, 9.139], [5.167, 4.029, 12.862], [12.494, 12.034, 0.159], [0.568, 1.624, 7.465], [3.915, 7.908, 13.452], [4.702, 5.983, 5.315], [11.72, 7.233, 3.406], [5.684, 0.605, 10.778], [14.277, 0.599, 12.948], [8.869, 6.021, 1.815], [2.995, 9.987, 2.295], [7.146, 5.043, 0.539], [3.159, 13.155, 7.291], [7.904, 4.84, 5.193], [5.386, 11.519, 9.714], [13.926, 2.527, 9.253], [2.528, 2.689, 10.923], [2.74, 11.806, 5.408], [8.773, 1.667, 1.813], [4.283, 8.227, 8.066], [11.358, 12.767, 7.751], [14.088, 4.162, 11.922], [9.378, 8.577, 11.933], [10.196, 9.596, 8.467], [6.779, 11.375, 1.216], [1.154, 11.215, 1.537], [14.565, 8.311, 6.227], [2.034, 12.225, 12.627], [14.259, 13.359, 9.491], [8.678, 12.324, 11.046], [12.89, 14.583, 5.062], [8.965, 0.057, 10.777], [7.62, 13.678, 14.079], [3.515, 6.268, 1.9], [0.386, 11.519, 5.366], [9.476, 11.884, 4.438], [12.313, 7.176, 9.702], [10.234, 4.094, 13.993], [1.147, 8.317, 11.018], [12.73, 11.585, 9.4], [11.156, 0.438, 11.544], [6.606, 2.353, 2.656], [6.411, 10.483, 7.91], [6.041, 10.049, 4.505], [12.488, 10.208, 1.616], [1.016, 10.55, 13.858]], "Sn": [[8.874, 11.833, 8.528], [13.826, 6.687, 11.707], [6.165, 6.503, 13.209], [5.292, 14.096, 13.076], [9.263, 11.514, 1.906], [1.353, 3.824, 6.35], [6.406, 3.952, 10.666], [12.857, 3.87, 14.198], [13.878, 6.449, 7.843], [1.852, 1.998, 13.315], [12.261, 0.475, 9.2], [12.845, 5.112, 4.322], [5.717, 5.968, 7.8]]}}, "run_times": ["melt and quench on a learned NEP in LAMMPS, and an anneal on PET-MAD-S 1.6, 6 runs (100 atoms): 993 to 1,337 s each on 4 vCPUs (AMD EPYC, Intel Xeon).", "r²SCAN+rVV10 relaxation in VASP, 6 runs (100 atoms): 305 to 1,516 s each on 16 vCPUs (AMD EPYC, Intel Xeon).", "r²SCAN response to a field in VASP, with no result: 118 s on 16 vCPUs (AMD EPYC).", "r²SCAN+rVV10 elastic constants in VASP, 6 runs (100 atoms): 711 to 1,106 s each on 16 vCPUs (AMD EPYC, Intel Xeon).", "HSE06 levels in VASP, 4 runs (100 atoms): 170 to 297 s each on 16 vCPUs (AMD EPYC, Intel Xeon).", "r²SCAN optical spectrum in VASP, 4 runs (100 atoms): 382 to 785 s each on 16 vCPUs (AMD EPYC).", "r²SCAN response to a field in VASP, 3 runs (100 atoms): 1,708 to 2,607 s each on 16 vCPUs (AMD EPYC).", "r²SCAN+rVV10 force constants in VASP, 3 runs (100 atoms): 370 to 647 s each on 16 vCPUs (AMD EPYC)."]}